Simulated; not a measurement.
{"film": "Ir", "face": "Ir(111)", "precursor": "IrCp(CO)2", "co_reactants": ["H2"], "abbreviations": {"CpH": "cyclopentadiene, C5H6", "Cp": "cyclopentadienyl, C5H5"}, "about": "A calculated cycle of thermal atomic layer deposition (ALD), in growth on one face of the film itself, so it says nothing of nucleation on another material. Its values are calculated, and use a measurement only where they say so. The precursor and the process may never have been tried, and volatility wasn't calculated. * marks an adsorbed species, (g) a gas and (s) a solid. Formulas show which atoms are joined, and no multiple bonds.", "caveat": "In rev-vdW-DF2's tests of this slab with Cl, CO and an adatom, a finer k-mesh than the energies' moved an energy of adsorption by up to 0.02 eV (1.0%), a wider cell (where the site was the same) by 0.05 eV (2.3%), and more held layers by 0.06 eV (2.9%), where the percentages are of those energies' mean size.", "series": ["Thermal ALD on Ir(111) with H2, in which the metal's precursor changes", "Thermal ALD on Ir(111) from IrCp(CO)2, in which the co-reactant changes", "Thermal ALD from IrCp(CO)2 and H2, in which the film or its face changes"], "conditions": "IrCp(CO)2 at 10 Pa for 2 s, then H2 at 100 Pa for 10 s, each followed by 5 s in vacuum.", "method": {"slab": "The slab was cut from the crystal at rev-vdW-DF2's lattice (a = 3.859 Å), and is 11.1 Å thick, with its lowest 67% of atoms held.", "dft": "Plane-wave PAW DFT in our DFT code. Each adsorbed fragment and each step was calculated alone on a slab about 11 to 14 Å wide. Learned potentials proposed poses and paths, and rev-vdW-DF2 gave the structures and the adsorbates' harmonic vibrations. r²SCAN+rVV10, optB88-vdW and RPBE are single points on those. optB88-vdW is close kin to rev-vdW-DF2, so their agreement shows little. RPBE has no dispersion, and can leave a molecule unbound on those structures, which acts as a false barrier to its landing, so its kinetics means little for bulky precursors.", "network": "The steps were listed by rule: the loss of each ligand, the scissions of small fragments, chosen transfers of H and of ligands, and the ways to volatile products. A step outside that list may be faster. A metal complex or silane that any of our cycles doses is taken only in the pose in which it lands, even where a step makes it on the face. Some have a form that is lower by 0.2 to about 2 eV, so such a step can be far too slow. A larger ligand breaks down only by the one or two routes that a rough search with the learned potential PET-MAD found easiest, and takes H in one order. That choice matters: for one Ru precursor, adding other cycles' carbon fragments cut the growth 7 to 600 times, and the precursor's own deposition thousands of times.", "rates": "Harmonic transition-state theory, on the adsorbates' own modes less a saddle's lowest, with those under 50 cm⁻¹ raised to that, and ideal gases with their full entropy. There's no tunnelling, and equivalent paths count once. Diffusion and a molecule's landing in its adsorbed state are assumed to have no barrier. An atom joins or leaves a solid, with no barrier, as a bare adatom. On a flat face a lone one usually lies well above the solid, so the last ligand may leave more easily at a real step or island. A metal atom can also do so with one of the face's O, as at a kink, and in a further run with one halogen. Either can give etching, which may or may not be real. Where DFT's layers of a compound film's own elements, or of Al or Zn, gather into islands, atoms also pass straight between those and the solids, which can speed etching as well as growth, though a step's values are a lone adatom's. Other atoms first have to leave theirs.", "simulation": "Our own mean-field rate equations, with 15 sites a nm² and nothing fitted to measurements, ran from the clean face for up to 100 cycles. Residues can go on building up for thousands, so even a growth that isn't marked as still changing may later fall, or stop. By-products never return, one with a metal, Si or B but no C or H leaves no faster than its vapour pressure in that functional allows (where it isn't also a reactant, and the calculated solids and 100 Pa of O2 can make it up; RPBE's is often many powers of ten above the others', and can give false etching), and the face keeps its structure. In a cycle, residues stay on top and block the face, and a solid that their chemical potentials favour is only noted. The precursor was also run by itself, on the steps that all its cycles on this face share, and once more with its metal's carbides, nitrides, oxides and phosphides free to grow and one atomic layer of the film within reach. Any carbon of its own can also become graphite, with no barrier, in a third such run, and in no other. In those three its own O, and its N except on a nitride, are crowded as its other fragments are. No other solid has a surface of its own, so the model can miss the growth of an oxide that ends a real window. The cycles ended sooner only where they repeated exactly, or were very slow to integrate. Any others are marked as still changing if their deposit varied by over 5% plus 0.005 atoms a nm² in the last 30, unless they swing. A swing's mean can depend on the time steps. Bare foreign adatoms that are under 1e-20 a site name no solid, unless the face also holds islands of them, or bare carbon chains.", "crowding": "A fragment's binding weakens as in DFT's layers of it, or of one with the same two or more atoms other than H, and steeply beyond the densest, which a small cell can make too sharp for a large ligand. Any other, and NH3, is raised by the layer's spreading pressure times its van der Waals footprint, and if it's volatile by at most its binding. Any attraction in DFT's layers is left out, unless single atoms gather into islands. A gas with a calculated vapour pressure counts as volatile above 1e-4 Pa, a sharp switch that can itself start or stop the growth. Only this cycle's own layers lend their curves, so another cycle on this face may crowd the same fragment differently. A molecule that may lie on top of the layer takes almost no room, so one that evaporates slowly can pile up past a layer. A metal complex's saddle is raised as its reactants are, and any other by the mean of its two sides. There are no hydrogen bonds between unlike species, so NH3 and H2O are hindered too much. In 5678 of our rev-vdW-DF2 calculations of a fragment or a saddle in a layer of another, made after this rule was chosen, the mean rise was 0.52 eV, and 0.80 eV by this rule, whose mean error was 0.50 eV (77% of the rises' mean size). 40% of those layers were of O, CO, Cl or F, and 75% on pure metals. A full layer can jam, since a step's products need their whole size in it, which can give a false lack of growth. Growth can be very sensitive to those sizes: making one residue 7% smaller cut one cycle's a hundredfold, and giving fragments that differ only in H their own sizes, in place of one, moved some onsets by over 200 K, in several functionals alike. The model also assumes that H crowds only H, that bare metal atoms crowd only each other, that a co-reactant's own O, N, halogen, Si, B, Al or Zn species crowd only each other (but for O beside a halide or oxide precursor), and that all the rest crowd each other. In DFT's layers those groups do crowd each other. The assumption stands in for a real layer's defects and for reactions on top of it, so the groups' amounts can add up to more than a real face holds. One further run has a single group. Where a layer was calculated in two cells, and its lone fragment binds more strongly in the wider one than in the narrower, that gain is left out, as is any smaller repulsion."}, "checks_against_measurements": ["This model missed our pass mark against published processes (70% of each outcome right, and temperatures within 50 K, better than guessing their median and 75% in order). So did an earlier version, whose cases guided its changes. It ran at its own doses, on flat faces, and is fitted to no case, but wasn't built blind to any. Growth counted, self-limited or not, at any temperature that the paper tried, unless one foreign solid stayed favoured. The figures are rev-vdW-DF2's. Its new cases are too few for a pass. Of 6 processes that grew the metal, it grew it in 3, but all of those are just old cases with one more dose. In 6 that grew an oxide or a nitride, it grew no metal, but nothing else either. For 7 precursors, its temperatures of decomposition were a mean 219 K from the published ones (42% of the absolute temperature; +162 K with its sign), or 120 K (23%; +40 K) if their carbon can become graphite, against 85 K for guessing their median. Many of the published ones are only upper bounds, and one is disputed. On the old cases, which are no test of the changes, it grew the metal in 19 of the 24 that did (RPBE in 4, and rev-vdW-DF2 in 2 if every adsorbate crowds every other), and wrongly in 3 of the 11 that didn't. It was off by 78 K (16%; +58 K) in 18 lowest reported temperatures of growth, against 47 K for guessing, and by 267 K (50%; +255 K) in 8 of decomposition, or 126 K (24%; +37 K) with graphite, against 86 K. Temperatures outside 50 to 650 °C count as those ends, and without graphite 9 of the 15 precursors didn't decompose below 650 °C. Most of the processes that grew the metal burn the ligands of Ru, Rh or Ir, and none confirms the model's growth from a chloride, or of a silicide or an aluminide.", "Against the tabulated enthalpies of 26 whole reactions of 12 precursors (halides, carbonyls and RuO₄), for each molecule of precursor, the mean absolute error was 1.57 eV (47% of the mean size) in rev-vdW-DF2, 1.59 (47%) in r²SCAN+rVV10, 1.94 (57%) in optB88-vdW and 1.76 (52%) in RPBE. Every one was too far uphill in every method, so the methods' spread doesn't show this error. VASP repeated three of them in all but RPBE, and was a further 0.05 to 0.36 eV uphill (2% to 13% of the error). In rev-vdW-DF2, 93 differences between them of over 0.3 eV (5.1 on average) were 15% off, and 95% had the right sign. So rev-vdW-DF2 missed our pass mark (0.5 eV and 15%). For 3 that burn two precursors' ligands, the mean absolute error was 5.53 eV (8.9% of the mean size) in rev-vdW-DF2, 4.46 (7.1%) in r²SCAN+rVV10, 5.67 (9.1%) in optB88-vdW and 4.88 (7.8%) in RPBE. So rev-vdW-DF2 missed our pass mark (the same).", "Against 15 barriers of small molecules on Ru, Rh, Ir and NiAl, derived from measurements (three are those of functionals that match molecular beams, one of them RPBE), the mean absolute error was 0.41 eV (46% of the mean size) in rev-vdW-DF2, 0.50 (55%) in r²SCAN+rVV10, 0.35 (39%) in optB88-vdW and 0.16 (18%) in RPBE. On average rev-vdW-DF2 put the 7 from the gas 0.56 eV (77%) too low, the 5 splittings on the surface 0.29 eV (31%) too low and the 3 recombinations 0.28 eV (22%) too high. In rev-vdW-DF2, 29 differences between them of over 0.2 eV (0.87 on average) were 58% off, and 86% had the right sign. So rev-vdW-DF2 missed our pass mark (0.2 eV and 25%, with differences under 50% off and 85% right in sign). RPBE met it. Trends between faces are barely tested. No measured case had a halogen, a precursor or a large ligand, or was on Mo or a silicide.", "Against 9 binding energies of H, O and small molecules on Ru, Rh and Ir, derived from measurements, the mean absolute error was 0.33 eV (29% of the mean size) in rev-vdW-DF2, 0.49 (43%) in r²SCAN+rVV10, 0.33 (29%) in optB88-vdW and 0.29 (25%) in RPBE. In rev-vdW-DF2, all of them were too strong. RPBE's error is mostly that of NH₃ and two alkanes, which it binds too weakly or not at all. In rev-vdW-DF2, 7 differences between them of over 0.2 eV (0.61 on average) were 25% off, and 100% had the right sign. So rev-vdW-DF2 missed our pass mark (0.2 eV and 25%, with differences under 50% off and 85% right in sign). Trends between faces are barely tested. No measured case had a halogen, a precursor or a large ligand, or was on Mo or a compound."], "this_network": {"fragments": 65, "steps": {"with a saddle": 93, "with an estimated top": 1}, "layers": 12}, "how_steps_are_given": "Each functional's list is the reaction energy and the barrier (electronic, in eV), and log10 of the rate constant per second at 200, 300 and 400 °C. All are for the bare face, and count from reactants that lie apart, so crowding changes them. A rate is the constant times each reactant's coverage, and a landing's is for one site at its dose's pressure. The bonds and the prefactor are rev-vdW-DF2's, and the prefactor goes with the electronic barrier at 300 °C. The lists of fastest steps rank only scissions, chosen transfers and desorption, and not additions or most other reverse steps, which may be faster.", "cycle": {"simulation": "rev-vdW-DF2's at 375 °C", "outcome": "self-limited growth, with solid C favoured", "its last cycle's balance for each Ir atom, to two figures, without traces but with side reactions, which an endless supply of gas can make huge": "IrCp(CO)2(g) + 6.3 H2(g) → Ir(s) + 0.065 CpH(g) + 0.34 C2H4(g) + 2 CO(g) + 4 CH4(g)", "route": "One closed route along that cycle's net flows, for one unit of Ir. Others run beside it, so its net reaction needn't be the balance.", "net": {"reaction": "IrCp(CO)2(g) + 15/2 H2(g) → Ir(s) + 2 CO(g) + 5 CH4(g)", "electronic energy, and free energy at 200, 300 and 400 °C with each gas at 1 bar, in eV": {"rev-vdW-DF2": [-4.83, -3.31, -3.21, -3.08], "r²SCAN+rVV10": [-5.48, -3.96, -3.86, -3.73], "optB88-vdW": [-4.86, -3.34, -3.24, -3.11], "RPBE": [-5.26, -3.74, -3.64, -3.51]}, "agreement": "The functionals agree on the sign at 300 °C, where they differ by up to 0.65 eV, or 19% of its mean size.", "by_other_methods": {"about": "Enthalpy at 298 K, partly from measurement. The gases and the solid's free atoms are in each method, in Gaussians, with rev-vdW-DF2's vibrations. The atoms condense by their elements' measured enthalpies of sublimation (CRC Handbook, 2000), and a compound forms from its elements in rev-vdW-DF2. It has no spin–orbit coupling, whose lowering of a heavy atom would put deposition further downhill. No rate or simulation uses it. Against the tabulated enthalpies of 12 reductions of gaseous halides and oxides by H₂, the mean absolute error was 0.46 eV (20% of the mean size) in ωB97M-V, 0.55 (23%) in ωB97M(2) and 0.35 (15%) in CCSD(T). So ωB97M-V missed our pass mark (0.5 eV and 15%). On the 26 reactions by which the slabs' methods were checked, the mean absolute error was 0.72 eV (21% of the mean size) in ωB97M-V, 0.85 (25%) in ωB97M(2) and 0.32 (9.4%) in CCSD(T). On the 3 that burn ligands, the mean absolute error was 1.68 eV (2.7% of the mean size) in ωB97M-V, 1.68 (2.7%) in ωB97M(2) and 0.32 (2.1%) in CCSD(T) (on the 1 that gave a value). No scored case had Rh or Ir.", "enthalpy_at_25_°C_eV": {"CCSD(T)": -4.38, "ωB97M-V": -4.79, "ωB97M(2)": -3.95}}}, "doses": [{"dose": "IrCp(CO)2", "sum": "IrCp(CO)2(g) → Ir(s) + CCHCHCHC* + 2 CO(g) + H2(g)", "steps": [{"step": "IrCp(CO)2(g) → IrCp(CO)2*", "rev-vdW-DF2": [-3.55, 0.0, 3.7, 3.6, 3.6], "r²SCAN+rVV10": [-4.08, 0.0, 3.7, 3.6, 3.6], "optB88-vdW": [-3.45, 0.0, 3.7, 3.6, 3.6], "RPBE": [-1.36, 0.0, 3.7, 3.6, 3.6]}, {"step": "IrCp(CO)2* → IrCp(CO)* + CO*", "rev-vdW-DF2": [-0.35, 0.32, 9.5, 10.2, 10.7], "r²SCAN+rVV10": [-0.42, 0.3, 9.7, 10.4, 10.9], "optB88-vdW": [-0.41, 0.27, 10.1, 10.7, 11.1], "RPBE": [-0.88, 0.0, 13.0, 13.1, 13.1], "bonds_at_the_saddle": "Ir–C 2.41 Å", "log10_prefactor": 13.0}, {"step": "IrCp(CO)* → Ir(Cp)* + CO*", "rev-vdW-DF2": [-0.37, 0.06, 12.0, 12.1, 12.2], "r²SCAN+rVV10": [-0.42, 0.03, 12.3, 12.3, 12.4], "optB88-vdW": [-0.39, 0.05, 12.1, 12.2, 12.3], "RPBE": [-0.55, 0.04, 12.2, 12.3, 12.3], "bonds_at_the_saddle": "Ir–C 2.47 Å", "log10_prefactor": 12.6}, {"step": "Ir(Cp)* → Ir* + (Cp)*", "note": "Its top is the highest of several saddles.", "rev-vdW-DF2": [0.58, 1.16, -0.8, 1.2, 2.6], "r²SCAN+rVV10": [0.58, 1.19, -1.2, 0.9, 2.3], "optB88-vdW": [0.65, 1.24, -1.7, 0.4, 1.9], "RPBE": [1.27, 1.9, -8.7, -5.4, -3.0], "bonds_at_the_saddle": "Ir–C 2.44 Å", "log10_prefactor": 11.4}, {"step": "(Cp)* → cyclo[CCHCHCHCH]* + H*", "rev-vdW-DF2": [0.6, 1.15, 2.8, 4.7, 6.0], "r²SCAN+rVV10": [0.56, 1.15, 2.8, 4.7, 6.0], "optB88-vdW": [0.66, 1.21, 2.1, 4.1, 5.6], "RPBE": [0.68, 1.21, 2.2, 4.2, 5.6], "bonds_at_the_saddle": "C–H 1.57 Å", "log10_prefactor": 14.8}, {"step": "cyclo[CCHCHCHCH]* → CHCHCHCHC*", "rev-vdW-DF2": [-0.77, 0.88, 4.1, 5.6, 6.8], "r²SCAN+rVV10": [-0.87, 0.86, 4.3, 5.9, 7.0], "optB88-vdW": [-0.73, 0.92, 3.6, 5.3, 6.5], "RPBE": [-0.75, 0.9, 3.9, 5.5, 6.7], "bonds_at_the_saddle": "C–C 2.00 Å", "log10_prefactor": 13.4}, {"step": "CHCHCHCHC* → CCHCHCHC* + H*", "rev-vdW-DF2": [-0.17, 0.52, 9.1, 9.9, 10.5], "r²SCAN+rVV10": [-0.21, 0.49, 9.4, 10.2, 10.7], "optB88-vdW": [-0.2, 0.55, 8.8, 9.7, 10.3], "RPBE": [-0.25, 0.49, 9.4, 10.1, 10.7], "bonds_at_the_saddle": "C–H 1.32 Å", "log10_prefactor": 14.4}, {"step": "CO* → CO(g)", "times": "2", "rev-vdW-DF2": [2.18, 2.18, -6.5, -2.7, 0.0], "r²SCAN+rVV10": [2.43, 2.43, -9.2, -4.8, -1.8], "optB88-vdW": [2.13, 2.13, -6.0, -2.3, 0.4], "RPBE": [1.8, 1.8, -2.5, 0.7, 2.9], "log10_prefactor": 16.5}, {"step": "2 H* → H2*", "rev-vdW-DF2": [0.96, 1.01, 4.0, 6.0, 7.3], "r²SCAN+rVV10": [1.18, 1.19, 2.2, 4.4, 6.0], "optB88-vdW": [0.88, 0.95, 4.7, 6.5, 7.8], "RPBE": [0.77, 0.93, 4.9, 6.7, 7.9], "bonds_at_the_saddle": "H–H 0.76 Å", "log10_prefactor": 14.9}, {"step": "H2* → H2(g)", "rev-vdW-DF2": [0.05, 0.05, 11.1, 11.0, 11.0], "r²SCAN+rVV10": [0.06, 0.06, 11.0, 10.9, 10.9], "optB88-vdW": [0.06, 0.06, 11.0, 10.9, 10.9], "RPBE": [-0.02, 0.0, 11.8, 11.6, 11.5], "log10_prefactor": 11.4}, {"step": "Ir* → Ir(s)", "reaction_energy_eV": {"rev-vdW-DF2": -1.83, "r²SCAN+rVV10": -1.93, "optB88-vdW": -1.73, "RPBE": -1.72}}]}, {"dose": "H2", "sum": "CCHCHCHC* + 17/2 H2(g) → 5 CH4(g)", "steps": [{"step": "H2(g) → H2*", "times": "17/2", "rev-vdW-DF2": [-0.05, 0.0, 5.8, 5.7, 5.7], "r²SCAN+rVV10": [-0.06, 0.0, 5.8, 5.7, 5.7], "optB88-vdW": [-0.06, 0.0, 5.8, 5.7, 5.7], "RPBE": [0.02, 0.02, 5.8, 5.7, 5.7]}, {"step": "H2* → 2 H*", "times": "17/2", "rev-vdW-DF2": [-0.96, 0.06, 10.7, 10.8, 10.9], "r²SCAN+rVV10": [-1.18, 0.0, 11.3, 11.3, 11.3], "optB88-vdW": [-0.88, 0.07, 10.6, 10.7, 10.8], "RPBE": [-0.77, 0.16, 9.6, 9.9, 10.1], "bonds_at_the_saddle": "H–H 0.76 Å", "log10_prefactor": 11.3}, {"step": "CCHCHCHC* + H* → CHCHCHCHC*", "rev-vdW-DF2": [0.17, 0.69, 4.9, 6.2, 7.1], "r²SCAN+rVV10": [0.21, 0.7, 4.9, 6.1, 7.0], "optB88-vdW": [0.2, 0.75, 4.3, 5.7, 6.7], "RPBE": [0.25, 0.75, 4.3, 5.7, 6.7], "bonds_at_the_saddle": "C–H 1.32 Å", "log10_prefactor": 12.3}, {"step": "CHCHCHCHC* → CHCHCHC* + CH*", "rev-vdW-DF2": [-0.05, 1.13, 2.0, 4.0, 5.5], "r²SCAN+rVV10": [-0.13, 1.17, 1.5, 3.6, 5.1], "optB88-vdW": [0.01, 1.12, 2.1, 4.1, 5.5], "RPBE": [-0.06, 1.06, 2.8, 4.7, 6.0], "bonds_at_the_saddle": "C–C 1.88 Å", "log10_prefactor": 14.0}, {"step": "CHCHCHC* → CHCHC* + CH*", "rev-vdW-DF2": [-0.22, 0.89, 4.4, 6.0, 7.1], "r²SCAN+rVV10": [-0.3, 0.92, 4.0, 5.7, 6.8], "optB88-vdW": [-0.18, 0.94, 3.8, 5.5, 6.7], "RPBE": [-0.19, 0.93, 3.9, 5.6, 6.7], "bonds_at_the_saddle": "C–C 1.95 Å", "log10_prefactor": 13.7}, {"step": "CHCHC* → CHC* + CH*", "rev-vdW-DF2": [0.0, 1.27, 0.6, 2.9, 4.5], "r²SCAN+rVV10": [-0.08, 1.32, 0.2, 2.5, 4.1], "optB88-vdW": [0.05, 1.3, 0.4, 2.7, 4.3], "RPBE": [0.01, 1.29, 0.5, 2.8, 4.4], "bonds_at_the_saddle": "C–C 2.00 Å", "log10_prefactor": 14.1}, {"step": "CHC* + H* → C2H2*", "rev-vdW-DF2": [-0.56, 0.78, 5.0, 6.4, 7.4], "r²SCAN+rVV10": [-0.46, 0.82, 4.5, 6.0, 7.1], "optB88-vdW": [-0.61, 0.83, 4.4, 5.9, 7.0], "RPBE": [-0.61, 0.81, 4.7, 6.1, 7.1], "bonds_at_the_saddle": "C–H 1.48 Å", "log10_prefactor": 13.2}, {"step": "C2H2* → 2 CH*", "rev-vdW-DF2": [-0.63, 0.63, 6.7, 7.7, 8.5], "r²SCAN+rVV10": [-0.71, 0.61, 6.9, 7.9, 8.7], "optB88-vdW": [-0.56, 0.67, 6.2, 7.4, 8.2], "RPBE": [-0.58, 0.66, 6.4, 7.5, 8.3], "bonds_at_the_saddle": "C–C 2.33 Å", "log10_prefactor": 13.3}, {"step": "CH* + H* → CH2*", "times": "5", "rev-vdW-DF2": [0.74, 0.82, 3.5, 5.1, 6.3], "r²SCAN+rVV10": [0.85, 0.91, 2.5, 4.3, 5.6], "optB88-vdW": [0.67, 0.78, 3.9, 5.5, 6.5], "RPBE": [0.67, 0.77, 4.0, 5.5, 6.6], "bonds_at_the_saddle": "C–H 1.13 Å", "log10_prefactor": 12.3}, {"step": "CH2* + H* → CH3*", "times": "5", "rev-vdW-DF2": [0.09, 0.4, 8.4, 9.2, 9.7], "r²SCAN+rVV10": [0.17, 0.41, 8.4, 9.1, 9.7], "optB88-vdW": [0.0, 0.43, 8.1, 8.9, 9.5], "RPBE": [-0.06, 0.39, 8.6, 9.3, 9.8], "bonds_at_the_saddle": "C–H 1.51 Å", "log10_prefactor": 12.7}, {"step": "CH3* + H* → CH4*", "times": "5", "rev-vdW-DF2": [0.13, 0.71, 5.5, 6.8, 7.7], "r²SCAN+rVV10": [0.25, 0.75, 5.1, 6.5, 7.4], "optB88-vdW": [0.08, 0.77, 4.9, 6.3, 7.3], "RPBE": [-0.22, 0.69, 5.7, 7.0, 7.9], "bonds_at_the_saddle": "C–H 1.51 Å", "log10_prefactor": 13.0}, {"step": "CH4* → CH4(g)", "times": "5", "rev-vdW-DF2": [0.14, 0.14, 11.4, 11.5, 11.5], "r²SCAN+rVV10": [0.19, 0.19, 10.9, 11.0, 11.1], "optB88-vdW": [0.18, 0.18, 11.0, 11.1, 11.2], "RPBE": [-0.09, 0.0, 13.0, 13.1, 13.1], "log10_prefactor": 12.7}]}]}, "competing_reactions": {"fastest_steps_of_each_reactant_and_ligand": {"IrCp(CO)2*": [{"step": "IrCp(CO)2* → IrCp(CO)* + CO*", "values": "as above"}, {"step": "IrCp(CO)2* → Ir(CO)2* + (Cp)*", "rev-vdW-DF2": [-0.21, 0.41, 9.0, 9.7, 10.2], "r²SCAN+rVV10": [-0.23, 0.41, 9.0, 9.7, 10.2], "optB88-vdW": [-0.23, 0.43, 8.7, 9.5, 10.0], "RPBE": [-0.46, 0.43, 8.7, 9.5, 10.0], "bonds_at_the_saddle": "Ir–C 2.40 Å", "log10_prefactor": 13.3}, {"step": "IrCp(CO)2* → Ir(cyclo[CCHCHCHCH])(CO)2* + H*", "rev-vdW-DF2": [-0.34, 0.69, 7.1, 8.2, 9.0], "r²SCAN+rVV10": [-0.44, 0.62, 7.9, 8.9, 9.5], "optB88-vdW": [-0.29, 0.8, 5.9, 7.3, 8.2], "RPBE": [-0.31, 0.69, 7.2, 8.3, 9.0], "bonds_at_the_saddle": "C–H 1.44 Å", "log10_prefactor": 14.3}, {"step": "IrCp(CO)2* → IrCp(CO)2(g)", "rev-vdW-DF2": [3.55, 3.55, -18.5, -11.9, -7.3], "r²SCAN+rVV10": [4.08, 4.08, -24.1, -16.6, -11.3], "optB88-vdW": [3.45, 3.45, -17.4, -11.0, -6.6], "RPBE": [1.36, 1.36, 4.8, 7.3, 9.1], "log10_prefactor": 19.3}], "H2*": [{"step": "H2* → H2(g)", "values": "as above"}, {"step": "H2* → 2 H*", "values": "as above"}], "(Cp)*": [{"step": "(Cp)* → cyclo[CCHCHCHCH]* + H*", "values": "as above"}, {"step": "(Cp)* → CHCHCHCHCH*", "rev-vdW-DF2": [0.11, 1.13, 1.6, 3.7, 5.1], "r²SCAN+rVV10": [0.09, 1.17, 1.3, 3.4, 4.8], "optB88-vdW": [0.15, 1.19, 1.0, 3.2, 4.7], "RPBE": [0.19, 1.21, 0.9, 3.0, 4.5], "bonds_at_the_saddle": "C–C 2.02 Å", "log10_prefactor": 13.6}], "CO*": [{"step": "CO* → CO(g)", "values": "as above"}, {"step": "CO* → C* + O*", "rev-vdW-DF2": [1.25, 3.12, -20.5, -14.8, -10.8], "r²SCAN+rVV10": [1.18, 3.24, -21.8, -15.9, -11.8], "optB88-vdW": [1.36, 3.23, -21.7, -15.8, -11.7], "RPBE": [1.66, 3.49, -24.5, -18.1, -13.6], "bonds_at_the_saddle": "C–O 1.82 Å", "log10_prefactor": 12.6}]}, "the_precursor_alone": {"about": "One dose and purge of the precursor on the clean face at 400 °C, in rev-vdW-DF2's simulation.", "gases_given_off_less_taken_up_per_nm2": {"CO(g)": 8.4, "IrCp(CO)2(g)": -4.2, "H2(g)": 3.7, "CpH(g)": 0.31}, "left_on_each_nm2": {"CCHCHCHC*": 3.9}, "one_of_its_routes": "IrCp(CO)2(g) → Ir(s) + CCHCHCHC* + 2 CO(g) + H2(g)", "steps": [{"step": "IrCp(CO)2(g) → IrCp(CO)2*", "values": "as above"}, {"step": "IrCp(CO)2* → IrCp(CO)* + CO*", "values": "as above"}, {"step": "IrCp(CO)* → Ir(Cp)* + CO*", "values": "as above"}, {"step": "Ir(Cp)* → Ir* + (Cp)*", "values": "as above"}, {"step": "(Cp)* → cyclo[CCHCHCHCH]* + H*", "values": "as above"}, {"step": "cyclo[CCHCHCHCH]* → CHCHCHCHC*", "values": "as above"}, {"step": "CHCHCHCHC* → CCHCHCHC* + H*", "values": "as above"}, {"step": "CO* → CO(g)", "times": "2", "values": "as above"}, {"step": "2 H* → H2*", "values": "as above"}, {"step": "H2* → H2(g)", "values": "as above"}, {"step": "Ir* → Ir(s)", "values": "as above"}]}, "by_thermodynamics": {"about": "Each reactant's most favourable overall reaction by itself or with the film, whatever its rate, among the calculated solids and this network's gases, by rev-vdW-DF2's free energy at 300 °C.", "IrCp(CO)2": {"reaction": "IrCp(CO)2(g) → Ir(s) + 19/4 C(s) + CO2(g) + 5/4 CH4(g)", "electronic energy, and free energy at 200, 300 and 400 °C with each gas at 1 bar, in eV": {"rev-vdW-DF2": [-3.67, -4.13, -4.22, -4.3], "r²SCAN+rVV10": [-3.79, -4.25, -4.34, -4.42], "optB88-vdW": [-3.68, -4.13, -4.22, -4.31], "RPBE": [-2.6, -3.05, -3.14, -3.23]}, "agreement": "The functionals agree on the sign at 300 °C, where they differ by up to 1.20 eV, or 30% of its mean size."}, "H2": "none"}, "decomposition_in_the_gas": {"method": "Single points in Gaussian bases in our DFT code, on PBE0-D3(BJ) structures, for the single steps that a search with the learned potential OrbMol-v2 found likeliest. Saddles have transition-state theory's rates, and bonds that break without one a ceiling, from rejoining at every collision. The rates are for 10 Pa of the vapour in 100 Pa of N2, and are forward ones alone, so less is lost where the products rejoin. Surfaces, chains and routes of several steps aren't counted, and can be far faster. Against 5 measured rates of silanes' and aluminium alkyls' eliminations at high pressure, the rates were off by a mean factor of 18.1 in ωB97M-V, 19.8 in PBE0-D3(BJ) and 86.0 in r²SCAN-D4. As free-energy barriers, in ωB97M-V, 8 differences between them of over 0.2 eV (0.68 on average) were 29% off, and 100% had the right sign. So ωB97M-V missed our pass mark (tenfold, with differences under 50% off and 85% right in sign). No transition metal's rate was checked, nor the slowing at low pressure. These rates aren't in the simulation.", "IrCp(CO)2": {"fastest_at_400_°C": "IrCp(CO)2 → IrCp(CO) + CO", "doubts": ["Some of these results are doubtful; see the notes after them."], "log10 of a ceiling on the calculated channels' forward rate per second at 200, 300 and 400 °C": {"ωB97M-V": [-11.3, -6.1, -2.4], "PBE0-D3(BJ)": [-14.3, -8.5, -4.5], "r²SCAN-D4": [-14.4, -8.6, -4.6], "ωB97M(2)": [-14.0, -8.3, -4.4], "CCSD(T)": [-12.7, -7.2, -3.4]}, "notes_on_the_results": {"doubts": ["The fastest channel, IrCp(CO)2 → IrCp(CO) + CO, needs a change of spin, so its real rate may be lower by many powers of ten."]}}, "H2": {"fastest_at_400_°C": "H2 → 2 H", "log10 of a ceiling on the calculated channels' forward rate per second at 200, 300 and 400 °C": {"ωB97M-V": [-39.8, -31.6, -25.8], "PBE0-D3(BJ)": [-38.0, -30.1, -24.5], "r²SCAN-D4": [-39.4, -31.3, -25.6], "ωB97M(2)": [-39.8, -31.6, -25.8], "CCSD(T)": [-40.2, -31.9, -26.1]}}}}, "simulated_growth": {"about": "Simulated every 25 °C. Growth is the metal's atoms a nm² in the last cycle, and counts from 0.15. It's unlimited, as in chemical vapour deposition, if it's over 30 or if a dose of the precursor by itself still deposits over a quarter as much after 200 to 1,900 s of it, on the shared steps, which lack any traps or routes that this cycle's add. That deposit may then still be changing, by tenfold or more. What one reactant deposits otherwise is named at about that share, and etching is a net loss of the metal. Such rates assume an endless supply of gas. Self-limited growth needn't be saturated, since the cycle may clear the residues that stop a reactant by itself. A window is where growth is self-limited, the metal's share of the deposit is within 9 at.% of the film's, the precursor doesn't go on depositing with its residues, and no foreign solid is named. One is named only if it's favoured at the end of every dose (in unlimited growth, of the precursor's), among the elements and the incomplete set of compounds, nearly all binary, that were calculated. The face also has to hold over one atom a nm² of each of its foreign elements, even if only in whole ligands, so a solid may be favoured within a window too. Of several, the one that gains most for each of its atoms is named, though another may be more stable. Where the cycles swing, and no solid passes that test in all of them, one that passes it in over half of them is named. All four functionals put every checked deposition from a halide, a carbonyl or RuO4 too far uphill, by about half of its enthalpy's mean size, so a lack of growth, or etching, may be false even where they agree.", "doubt": "As the precursor lands, a ligand already lets go of much of its hold on the metal, so its binding includes that, and its first barriers aren't those of the whole molecule. Whether a search finds such a form is partly chance, and can make similar precursors' binding differ by over 2 eV. The precursor's carbon has no sink in the model's main runs, so any that stays shuts the face, and limits the growth by assumption. A lack of deposition by the precursor alone, or a window's upper end, is therefore no sign that it's stable. In the other limit, if its carbon can also become graphite with no barrier, which may be too easy, the precursor alone first goes on depositing at 450 °C in rev-vdW-DF2. Only bare C atoms and chains become graphite, so any other fragments can jam the face, and delay that by over 100 K. At 225 to 275 °C in r²SCAN+rVV10 the cycles don't settle, but swing, and their mean is given. Such swings need the model's uniform layer, and may not be real.", "rev-vdW-DF2": {"outcomes": {"50 to 75 °C": "no growth of Ir", "100 to 325 °C": "no growth of Ir, with solid C favoured", "350 to 650 °C": "self-limited growth, with solid C favoured"}, "°C": [100, 150, 200, 250, 300, 350, 400], "Ir in a cycle": [0.0096, 0.0056, 0, 0, 0, 0.8, 2.9], "Ir from the precursor alone, with no sink for its carbon": [0, 0.024, 0, 0, 0, 0, 0], "Ir from the precursor alone, if its residues can form solids, and its carbon graphite, with no barrier": [0, 0.024, 0, 0, 0, 0, 0], "still_changing_in_the_last_cycle": "125 to 150 °C", "earlier_cycles_that_did_grow_where_the_last_doesn't,_if_ten_or_more": {"150 °C": 20}, "C left in broken ligands by its first dose": [8.5, 6.3, 13, 19, 19, 19, 19], "at_325_°C_where_the_cycles_give_no_growth": {"left_on_each_nm2": {"CCHCHC*": 4.3}, "most_limiting_step": "CH3* + H* → CH4*, in the dose and purge of H2. Its barrier on the bare face is 0.71 eV. Made ten times faster both ways, it raises the growth a few cycles later from 0.0055 to 3.4, the most of 24 tried that pile up no residue. Over the last 20 of 200 more cycles the mean growth is 3.4 with that haste, and 0.0055 without."}}, "r²SCAN+rVV10": {"outcomes": {"50 to 200 °C": "no growth of Ir", "225 °C": "self-limited growth", "250 to 275 °C": "no growth of Ir, with solid C favoured", "300 to 650 °C": "self-limited growth"}, "°C": [100, 150, 200, 250, 300, 350, 400], "Ir in a cycle": [0, 0.063, 0.0099, 0.07, 2.4, 4.5, 4.2], "Ir from the precursor alone, with no sink for its carbon": [0, 0.024, 0, 0, 0, 0, 0], "Ir from the precursor alone, if its residues can form solids, and its carbon graphite, with no barrier": [0, 0.024, 0, 0, 0, 0, 0], "still_changing_in_the_last_cycle": "150 °C", "earlier_cycles_that_did_grow_where_the_last_doesn't,_if_ten_or_more": {"150 °C": 34, "175 °C": 18}, "where_the_layer_swings_from_cycle_to_cycle_so_that_the_last_ones'_mean_is_given": "225 to 275 °C", "C left in broken ligands by its first dose": [5.2, 5.3, 6.8, 19, 19, 19, 19], "at_200_°C_where_the_cycles_give_no_growth": {"left_on_each_nm2": {"CHCHC*": 5.2}, "most_limiting_step": "CHCHC* → CHC* + CH*, in the dose and purge of H2. Its barrier on the bare face is 1.32 eV. Made ten times faster both ways, it raises the growth a few cycles later from 0.0099 to 0.028, the most of 20 tried that pile up no residue. Over the last 20 of 200 more cycles the mean growth is 0.028 with that haste, and 0.0099 without."}}, "optB88-vdW": {"outcomes": {"50 to 100 °C": "no growth of Ir", "125 to 325 °C": "no growth of Ir, with solid C favoured", "350 to 625 °C": "self-limited growth, with solid C favoured", "650 °C": "self-limited growth"}, "°C": [100, 150, 200, 250, 300, 350, 400], "Ir in a cycle": [0, 0.037, 0, 0.012, 0, 0.47, 3.4], "Ir from the precursor alone, with no sink for its carbon": [0, 0.019, 0, 0, 0, 0, 0], "Ir from the precursor alone, if its residues can form solids, and its carbon graphite, with no barrier": [0, 0.019, 0, 0, 0, 0, 0], "still_changing_in_the_last_cycle": "175 °C", "earlier_cycles_that_did_grow_where_the_last_doesn't,_if_ten_or_more": {"175 °C": 21, "200 °C": 12}, "C left in broken ligands by its first dose": [2.9, 2.2, 2.5, 17, 19, 19, 19], "at_325_°C_where_the_cycles_give_no_growth": {"left_on_each_nm2": {"CCHCHC*": 4.3}}}, "RPBE": {"outcomes": {"50 to 125 °C": "no growth of Ir", "150 to 350 °C": "no growth of Ir, with solid C favoured", "375 to 525 °C": "self-limited growth, with solid C favoured", "550 to 650 °C": "self-limited growth"}, "°C": [100, 150, 200, 250, 300, 350, 400], "Ir in a cycle": [0, 0, 0, 0.0069, 0, 0.14, 1.5], "Ir from the precursor alone, with no sink for its carbon": [0, 0, 0, 0, 0.0099, 0.014, 0], "Ir from the precursor alone, if its residues can form solids, and its carbon graphite, with no barrier": [0, 0, 0, 0, 0.01, 0.017, 2.1], "earlier_cycles_that_did_grow_where_the_last_doesn't,_if_ten_or_more": {"325 °C": 11, "350 °C": 17}, "C left in broken ligands by its first dose": [0, 0, 0, 0.023, 0.49, 5.5, 13], "at_350_°C_where_the_cycles_give_no_growth": {"left_on_each_nm2": {"CCHCHC*": 3.9, "C*": 0.19, "Ir(Cp)*": 0.072, "CCHCHCHC*": 0.061}, "most_limiting_step": "CHCHC* → CHC* + CH*, in the dose and purge of H2. Its barrier on the bare face is 1.29 eV. Made ten times faster both ways, it raises the growth a few cycles later from 0.14 to 0.47, the most of 21 tried that pile up no residue. Over the last 20 of 200 more cycles the mean growth is 0.46 with that haste, and 0.14 without."}}, "rev-vdW-DF2, if every adsorbate crowds every other": {"50 to 75 °C": "no growth of Ir", "100 to 375 °C": "no growth of Ir, with solid C favoured", "400 to 650 °C": "self-limited growth, with solid C favoured"}}, "one_simulated_cycle": {"about": "Cycle 9 of rev-vdW-DF2's simulation at 375 °C, on each nm². Only the largest amounts are given.", "doses": [{"dose": "IrCp(CO)2", "gases_given_off_less_taken_up": {"CO(g)": 3.6, "IrCp(CO)2(g)": -1.8, "H2(g)": 1.1, "CpH(g)": 0.12, "C2H2(g)": 0.0081}, "left_after_its_purge": {"CCHCHC*": 2.4, "CCHCHCHC*": 1.7}}, {"dose": "H2", "gases_given_off_less_taken_up": {"H2(g)": -13, "CH4(g)": 7.2, "C2H4(g)": 0.62, "C2H2(g)": 0.014}, "left_after_its_purge": {"C*": 2.1, "CCHCHC*": 1.9}}]}, "simulated_window_up_to_400_°C": {"rev-vdW-DF2": "none", "r²SCAN+rVV10": "225 and 300 to 400 °C", "optB88-vdW": "none", "RPBE": "none", "agreement": "The functionals disagree on whether there is one.", "rev-vdW-DF2, if every adsorbate crowds every other": "none", "what the precursor's own deposition leaves of each window if its carbon can also become graphite with no barrier": {"r²SCAN+rVV10": "225 and 300 to 400 °C"}, "self-limited growth, without the window's other conditions": {"rev-vdW-DF2": "350 to 400 °C", "r²SCAN+rVV10": "225 and 300 to 400 °C", "optB88-vdW": "350 to 400 °C", "RPBE": "375 to 400 °C"}}}